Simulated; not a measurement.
{"title": "H(g) + H* → H₂(g), at a surface Ge atom next to Ge on H-covered Si(001)-2×1", "sort": "abstraction by a radical", "process": "epitaxy on Si from the vapour, or its doping, pretreatment or contamination", "equation": "H(g) + H* → H₂(g)", "surface": "H-covered Si(001)-2×1: rows of dimers, eight to a cell. Each dangling bond bears H. The site is the two atoms of one dimer (Ge and Ge), which each bear H. The step takes place at the first of those two atoms. In the equation, * marks a group on the surface.", "molecules": ["atomic hydrogen"], "series": [{"series": "abstraction by a radical, as the site's atoms change (reaction: H(g) + H* → H₂(g); crystal: Si; face: (001)-2×1; cover of the other sites: H)", "what_changes": "the site's atoms", "here": "at a surface Ge atom next to Ge"}, {"series": "abstraction by a radical, as the reaction changes (crystal: Si; face: (001)-2×1; cover of the other sites: H; at a surface Ge atom next to Ge)", "what_changes": "the reaction", "here": "H(g) + H* → H₂(g)"}], "method": {"slab": "The slab has 7 atomic layers, and was built at the bulk's r²SCAN+rVV10 lattice constants. Its lowest two layers are held, as is the underside's ending of H. The top's reconstruction and cover were chosen, and weren't tested against others. For this record DFT relaxed all but the 64 held atoms of the slab's 160 (Ge₂Si₁₁₀H₄₈), in a periodic cell of 15.37 by 15.37 Å at 90° (2.36 nm²) that is 25 Å high.", "dft": "Plane-wave PAW DFT in our DFT code, with a cutoff of 510 eV (around which the plane waves fade out), the single k-point (0.25, 0.25), Gaussian smearing of 0.02 eV and a dipole correction. Each gas is one molecule in a box, at the same cutoff. Structures were converged on r²SCAN+rVV10's own forces, to 0.03 eV/Å unless a doubt says otherwise, by our optimiser, in which a learned potential only chooses the next point. Each energy is then a single point with a search for lower electronic states, magnetic ones included. The values in HSE06-D3(BJ), rev-vdW-DF2 and RPBE are such single points on r²SCAN+rVV10's structures, and not those methods' own minima or saddles. RPBE has no dispersion term, so can put a state that dispersion binds, as it does a large adsorbed molecule, far too high. The values on a finer k-mesh are single points on the same structures. VASP 6.6.1 repeated r²SCAN+rVV10's single points, with its own PAW datasets and a cutoff of 600 eV.", "search": "Paths were searched with the potential PET-MAD (PET-MAD-S 1.6, learned from r²SCAN without spin), with D3(BJ) added. From 1 choice of reacting atoms it relaxed 80 poses with the bonds half made, tried to climb from 9 of them to saddles, and drove the bonds from 10 other starts, and found 10 paths, repeats included. One of the lowest paths was then tried in DFT. A lower path, or another reaction altogether, may exist. Any barrier between the gas and the path's start wasn't searched for in DFT.", "clusters": "A value “on a cluster” is the slab's in HSE06-D3(BJ), plus the named method's less HSE06-D3(BJ)'s on H11Ge2Si2, which is cut from each structure around the reacting atoms, with H on its 8 cut bonds. A gas is its own cluster. Those runs are our DFT code's, all-electron and scalar-relativistic, with the functionals in x2c-TZVPPall with added diffuse functions, and with no counterpoise correction. CCSD(T) is on restricted Hartree–Fock orbitals, with a frozen core and frozen natural orbitals, in x2c-TZVPPall, and MP2 adds the step to x2c-QZVPPall with diffuse functions, without extrapolating. Whatever the cluster leaves out, such as most of a molecule's binding by dispersion, stays the hybrid's. As a test of the cut, the change from r²SCAN+rVV10 to HSE06-D3(BJ) in the reaction energy differs by 0.02 eV between cluster and slab, or 1% of that value.", "zero_point_terms": "They are harmonic, from the vibrations of 7 atoms at and around the reacting bonds, with all the others held. Each is for r²SCAN+rVV10's own states, and needn't suit a method whose value is between others."}, "known_errors": ["This sort of step missed our check against measurements. Against 3 measured activation energies for an H atom to take hydrogen from silicon or diamond, with zero-point terms added and the lowest of our mechanisms for each, r²SCAN+rVV10 was off by 0.15 eV on average (131% of their mean size), and too low in each. Most of that error is diamond's, as silicon has almost no barrier.", "In 94 random steps of this kind, a second search with two to four times the tries found a path more than 0.1 eV lower, or one with no barrier, in 6, where barriers averaged 1.0 eV. Six slower ones hadn't ended, and neither search can find a mechanism that wasn't among its routes.", "On our structures, mostly of non-metals, VASP's single points repeated 133 of r²SCAN+rVV10's barriers to 0.008 eV on average (1% of their mean size), and 159 reaction energies to 0.012 eV (1%). A finer k-mesh moved such values by under 0.01 eV on average (under 1%), and by 0.17 eV at most.", "Energies are electronic ones, extrapolated to no smearing, with no zero-point, thermal or entropy terms and no spin–orbit coupling. They hold for this slab and coverage, and the slab's size wasn't varied for this case."], "reacting_bonds": {"site_and_mechanism": "the radical bonds to the H atom", "bonds_to_form": ["H161–H159"], "bonds_to_break": ["Ge11–H159"]}, "outcome": "No barrier was found along this path. DFT followed it downhill to the reacted state. It starts 0.03 eV below the reactants apart, with the gas's nearest atom 2.6 Å from one of the surface's.", "values": [{"quantity": "barrier from the path's start to its end", "definition": "No saddle was found, in r²SCAN+rVV10. The other methods didn't test that.", "eV": {"r²SCAN+rVV10": 0.0}}, {"quantity": "reaction energy", "definition": "The energy of the products apart less that of the reactants apart. It's negative where the step releases energy. The surface after was relaxed from this path's end, and may not be in its lowest form.", "eV": {"r²SCAN+rVV10": -1.45, "CCSD(T) on a cluster": -1.4, "HSE06-D3(BJ)": -1.36, "rev-vdW-DF2": -1.62, "RPBE": -1.56, "ωB97M-V on a cluster": -1.41, "r²SCAN+rVV10 on a finer k-mesh": -1.45, "r²SCAN+rVV10 in VASP": -1.45}, "agreement": "The slab's 3 methods with dispersion agree on the sign, and span 0.26 eV, or 18% of r²SCAN+rVV10's value. RPBE, without dispersion, has the same sign as r²SCAN+rVV10.", "zero_point_term_to_add_eV": {"r²SCAN+rVV10": 0.07}}, {"quantity": "reaction energy before anything leaves", "definition": "The energy of the path's end less that of the reactants apart.", "eV": {"r²SCAN+rVV10": -1.47, "CCSD(T) on a cluster": -1.42, "HSE06-D3(BJ)": -1.4, "rev-vdW-DF2": -1.66, "RPBE": -1.56, "ωB97M-V on a cluster": -1.44, "r²SCAN+rVV10 on a finer k-mesh": -1.47, "r²SCAN+rVV10 in VASP": -1.47}, "agreement": "The slab's 3 methods with dispersion agree on the sign, and span 0.26 eV, or 18% of r²SCAN+rVV10's value. RPBE, without dispersion, has the same sign as r²SCAN+rVV10.", "zero_point_term_to_add_eV": {"r²SCAN+rVV10": 0.11}}, {"quantity": "desorption energy of what leaves", "definition": "The energy of the products apart less that of the path's end. It includes the surface's relaxation afterwards, and no barrier to it was searched for.", "eV": {"r²SCAN+rVV10": 0.02, "CCSD(T) on a cluster": 0.03, "HSE06-D3(BJ)": 0.04, "rev-vdW-DF2": 0.04, "RPBE": 0.0, "ωB97M-V on a cluster": 0.03, "r²SCAN+rVV10 on a finer k-mesh": 0.02, "r²SCAN+rVV10 in VASP": 0.02}, "agreement": "The slab's 3 methods with dispersion agree on the sign, and span 0.02 eV.", "zero_point_term_to_add_eV": {"r²SCAN+rVV10": -0.04}}], "states": {"about": "All of these are r²SCAN+rVV10's, unless a key names another method. An atom's number is its place in the cell, and a bonded neighbour is any atom within about 1.3 times the sum of the covalent radii, which at a saddle can be a mere contact. Energies count from the surface before the step, with any arriving gas far away. Stiff vibrations are the harmonic ones above 1300 cm⁻¹, of the atoms around the reacting bonds alone. Bader's charges are left out where their basins were doubtful, and on a slab with covalent bonds between like atoms, where their signs can mislead. Löwdin's are on another scale, and are too positive by the electrons that their orbitals miss, as their mean shows. Atoms' moments are Hirshfeld's. A slab's gap and edges are those of the whole thin slab at its k-points, surface states and underside included, so they aren't the material's own. Those points omit Γ, so they can overstate even the slab's gap, and serve only to compare states. Where a molecule has no bound empty level, its LUMO is a state of its box. The dipole is the whole cell's, and is positive where its positive end is on top.", "in_order": [{"state": "the surface before the step", "is": "a minimum", "lengths_Å": {"Ge11–H159": 1.54}, "stiff_vibrations_per_cm": [2061, 2067], "bonded_neighbours_Å": {"Ge11": "H159 1.54, Si23 2.39, Si27 2.39, Ge12 2.49", "H159": "Ge11 1.54"}, "loewdin_charges_e": {"Ge11": 0.05, "H159": -0.01, "mean of all atoms": 0.04}, "gap_eV": {"r²SCAN+rVV10": 1.99, "HSE06-D3(BJ)": 2.44}, "band_edges_from_the_vacuum_eV": {"r²SCAN+rVV10": {"highest_filled": -5.37, "lowest_empty": -3.38}, "HSE06-D3(BJ)": {"highest_filled": -5.62, "lowest_empty": -3.17}}, "dipole_e_Å": 0.21}, {"state": "the arriving gas", "is": "an atom of H", "bonded_neighbours_Å": {"H161": "none"}, "loewdin_charges_e": {"H161": 0.0, "mean of all atoms": 0.0}, "moments_muB": {"molecule": 1.0, "H161": 1.0}}, {"state": "the path's start", "is": "no minimum, but the point from which DFT's free relaxation began, as the potential's search placed it", "energy_eV": -0.03, "lengths_Å": {"H161–H159": 2.61, "Ge11–H159": 1.53}}, {"state": "the path's end", "is": "a minimum", "energy_eV": -1.47, "lengths_Å": {"H161–H159": 0.74, "Ge11–H159": 3.3}, "stiff_vibrations_per_cm": [2066, 4384], "bonded_neighbours_Å": {"Ge11": "Si23 2.40, Si27 2.40, Ge12 2.50", "H159": "H161 0.74", "H161": "H159 0.74"}, "loewdin_charges_e": {"Ge11": -0.02, "H159": 0.03, "H161": 0.05, "mean of all atoms": 0.04}, "moments_muB": {"cell": 1.0, "Ge11": 0.54}, "gap_eV": {"r²SCAN+rVV10": 1.01, "HSE06-D3(BJ)": 1.36}, "dipole_e_Å": 0.2}, {"state": "the surface after the step", "is": "a minimum", "stiff_vibrations_per_cm": [2065], "bonded_neighbours_Å": {"Ge11": "Si23 2.39, Si27 2.39, Ge12 2.50"}, "loewdin_charges_e": {"Ge11": -0.02, "mean of all atoms": 0.04}, "moments_muB": {"cell": 1.0, "Ge11": 0.56}, "gap_eV": {"r²SCAN+rVV10": 1.02, "HSE06-D3(BJ)": 1.38}, "band_edges_from_the_vacuum_eV": {"r²SCAN+rVV10": {"highest_filled": -5.11, "lowest_empty": -4.09}, "HSE06-D3(BJ)": {"highest_filled": -5.28, "lowest_empty": -3.9}}, "dipole_e_Å": 0.2}, {"state": "the leaving gas", "is": "a molecule of H₂", "lengths_Å": {"H161–H159": 0.74}, "stiff_vibrations_per_cm": [4431], "bonded_neighbours_Å": {"H159": "H161 0.74", "H161": "H159 0.74"}, "loewdin_charges_e": {"H159": 0.04, "H161": 0.04, "mean of all atoms": 0.04}, "homo_lumo_gap_eV": {"r²SCAN+rVV10": 10.91, "HSE06-D3(BJ)": 11.49}}]}, "structures": {"about": "Positions in Å of the reacting groups and the atoms that hold them, with the vacuum along +z. The slab is periodic in its plane, so two bonded atoms may be printed a cell apart. The minima and saddles are r²SCAN+rVV10's.", "the path's start": "Ge11 8.36 7.69 15.03; Ge12 10.85 7.69 15.03; Si23 7.79 5.74 13.77; Si27 7.79 9.63 13.77; H159 7.82 7.69 16.47; H161 7.74 7.71 19.08", "the path's end": "Ge11 8.37 7.69 15.03; Ge12 10.87 7.69 15.03; Si23 7.78 5.74 13.77; Si27 7.78 9.63 13.77; H159 6.78 7.81 17.92; H161 6.48 7.82 18.60"}, "run_times": ["relaxations with the learned potential PET-MAD and D3(BJ) (160 atoms): 35 s on 8 vCPUs (AMD EPYC).", "search for the step's paths with the learned potential PET-MAD and D3(BJ) (161 atoms): 1,498 s on 16 vCPUs (AMD EPYC).", "r²SCAN+rVV10 relaxation in our DFT code, with the learned potential PET-MAD choosing the steps, 2 runs (159 to 160 atoms): 67 to 319 s each on 16 vCPUs (AMD EPYC, Intel Xeon).", "r²SCAN+rVV10 single point in our DFT code, with a search for lower electronic states, 4 runs (159 to 161 atoms): 87 to 222 s each on 16 vCPUs (AMD EPYC).", "r²SCAN+rVV10 relaxation of a molecule in our DFT code, with the learned potential PET-MAD choosing the steps, 2 runs (1 to 2 atoms): 23 to 35 s each on 8 vCPUs (AMD EPYC, Intel Xeon).", "r²SCAN+rVV10 single point of a molecule in our DFT code, with a search for lower electronic states, 4 runs (1 to 2 atoms): 26 to 39 s each on 8 vCPUs (AMD EPYC, Intel Xeon).", "r²SCAN+rVV10 search for saddles and their ends in our DFT code, with the learned potential PET-MAD choosing the steps (161 atoms): 577 s on 16 vCPUs (AMD EPYC).", "rev-vdW-DF2 single point of a molecule in our DFT code, with a search for lower electronic states, 2 runs (1 to 2 atoms): 10 to 11 s each on 8 vCPUs (AMD EPYC).", "RPBE single point of a molecule in our DFT code, with a search for lower electronic states, 2 runs (1 to 2 atoms): 7 to 8 s each on 8 vCPUs (AMD EPYC, Intel Xeon).", "HSE06-D3(BJ) single point of a molecule in our DFT code, with a search for lower electronic states, 2 runs (1 to 2 atoms): 8 to 11 s each on 8 vCPUs (AMD EPYC).", "rev-vdW-DF2 single point in our DFT code, with a search for lower electronic states (160 atoms): 69 s on 16 vCPUs (AMD EPYC).", "RPBE single point in our DFT code, with a search for lower electronic states (160 atoms): 40 s on 16 vCPUs (AMD EPYC).", "HSE06-D3(BJ) single point in our DFT code, with a search for lower electronic states (160 atoms): 26 s on one H200.", "r²SCAN+rVV10 single point in our DFT code, with a search for lower electronic states (160 atoms): 200 s on 32 vCPUs (AMD EPYC).", "rev-vdW-DF2 single points on 2 structures in our DFT code, with a search for lower electronic states (161 atoms): 297 s on 16 vCPUs (Intel Xeon).", "RPBE single points on 2 structures in our DFT code, with a search for lower electronic states (161 atoms): 181 s on 16 vCPUs (AMD EPYC).", "HSE06-D3(BJ) single points on 2 structures in our DFT code, with a search for lower electronic states (161 atoms): 40 s on one H200.", "r²SCAN+rVV10 single points on 2 structures in our DFT code, with a search for lower electronic states (161 atoms): 700 s on 60 vCPUs (AMD EPYC).", "r²SCAN+rVV10 force constants by finite differences in our DFT code, 3 runs (159 to 161 atoms): 331 to 1,379 s each on 16 vCPUs (AMD EPYC, Intel Xeon).", "r²SCAN+rVV10 force constants by finite differences in our DFT code, 2 runs (1 to 2 atoms): 23 to 24 s each on 8 vCPUs (AMD EPYC).", "single points of a molecule or a capped cluster in HSE06-D3(BJ), ωB97M-V, r²SCAN+rVV10, in a triple-zeta basis, in our DFT code, 5 runs (1 to 15 atoms): 3 to 15 s each on 8 vCPUs (AMD EPYC, Intel Xeon).", "CCSD(T) of a molecule or a capped cluster in a triple-zeta basis, with MP2 in a quadruple-zeta one, in our DFT code, 3 runs (13 to 15 atoms): 30 to 144 s each on 16 vCPUs (AMD EPYC).", "CCSD(T) of a molecule or a capped cluster in a triple-zeta basis, with MP2 in a quadruple-zeta one, in our DFT code, 2 runs (1 to 2 atoms): 2 to 6 s each on 8 vCPUs (AMD EPYC)."]}